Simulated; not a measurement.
{"material": "amorphous SiO₂/largely crystalline HfO₂ with an oxide layer of Pr", "family": "dipole layers between amorphous silica and largely crystalline hafnia", "design": {"dopant": "Pr", "codopant": null, "share": 50}, "added_cations_1e14_per_cm2": {"Pr": 7.26}, "method": "Learned potentials made this structure. NEP89 quenched the two films, and PET-MAD relaxed them, and then, with every mass set to 25 u, melted the middle of the stack at 5000 K, held it at 3200 K for 4.5 ps, cooled it to 1400 K in 9 ps and then to 100 K, and relaxed it. r²SCAN in our DFT code at 500 eV (PAW, Γ point, dipole correction) then relaxed it for up to 12 steps, towards 0.12 eV/Å. Atoms tagged 0 stayed where the potentials put them, and those tagged 2 moved as one body. The undoped stacks' and crystalline oxides' values were calculated beforehand in our DFT code, with the same PAW files. A threshold shift is the vacuum step of a blank, which is the same stack with a layer of HfO₂, less this stack's. The learned potential is poor for open 4f shells, so it melted La in place of Pr, and only the DFT relaxation tells the two apart. There Pr is trivalent, with its 4f electrons held in the core, so their levels are left out of the gap.", "check_against_measurements": "This method missed its check: for six elements, differences between mean shifts were 0.32 V off, where 0.25 was allowed and predicting no change gives 0.44. That supports a large change's direction, and not its size. The other quantities are unchecked. No measured shift was compared for Pr.", "limits": "There is no silicon channel, gate metal or fixed charge, and the layer was put at the interface by hand. The potentials have no explicit long-range electrostatics. PET-MAD's energies favour large dipoles more than r²SCAN's do, so it probably exaggerates differences between layers. The slab's free faces can set its gap. The melt's height is fixed by an assumed volume for each oxide, which the added thickness mostly repeats.", "note": "This is one small glass. Its step scatters from glass to glass by 0.6 to 1.2 V, depending on the layer, so only the mean of many is a prediction. A state's shares are as our DFT code divides it among the atoms, and another division would give other shares.", "caution": "Some of these results are doubtful; see the notes after them.", "zero_of_the_shifts": "The blank only adds HfO₂ to HfO₂, which should shift nothing, yet its vacuum step lies 0.26 ± 0.05 V from that of the stack with no layer, for an unknown cause. So the zero of these shifts is unsure by about that much, and those from the blank were mostly more negative than the measured ones.", "threshold_shift_of_all_cells_V": {"mean": -0.682, "standard_error": 0.071, "cells": 128, "mean_from_the_stack_with_no_layer": -0.417}, "r2SCAN": {"vacuum_step_hafnia_less_silica_eV": -0.27, "slab_gap_eV": 4.155, "highest_filled_state_shares": {"O": 0.95, "Si": 0.0, "Hf": 0.05, "Pr": 0.0}, "lowest_empty_state_shares": {"O": 0.62, "Si": 0.1, "Hf": 0.04, "Pr": 0.24}, "threshold_shift_V": -1.39, "largest_force_left_eV_per_angstrom": 0.107, "dopants": {"Pr": {"effective_coordination_number": 5.61, "oxygen_bond_angstrom": 2.451, "share_of_its_oxygens_on_Si": 0.5, "share_of_its_oxygens_on_Hf": 0.58}}, "Si_O_Si_bridges": 41, "oxygens_on_one_Si": 14, "O_O_bonds": 0}, "structure_from_the_learned_potentials": {"cell_angstrom": [10.5, 10.5, 29.0], "elements": "O O O O O O Si O O O O Si O Si O O O O O O Si Si O O O Si O O Si Si O O Si O O O Si Si O O O Si O Si O Si O O O O O Si Si Si O O Si Si O Si O Si O Si O O O Si O O O Si O Hf Hf O O Hf O Hf Hf O O Hf O O Hf O O O O O Hf Hf Hf O O O O O O Hf O Hf O O O Hf O Hf O Hf Hf Hf O O Hf O O O O O O Hf O O O O O O O O Hf O O O Hf Hf O O Hf Hf O O O Pr Pr Pr Pr O Pr O O O O O O Pr Pr O O Pr O O", "tags": "01110010100100101010101110010100001011001011010001100111001001001101110112221122112222222111111122212222122211122111112121111222112112212122211111111111111111111111", "positions_angstrom": [[5.513, 0.102, 5.396], [9.632, 0.684, 9.688], [2.602, 1.677, 18.876], [6.422, 7.077, 10.159], [1.048, 9.253, 6.16], [4.401, 6.578, 8.284], [4.335, 3.351, 9.519], [0.268, 1.223, 5.355], [4.681, 0.22, 12.418], [9.171, 1.807, 7.341], [7.974, 6.078, 5.227], [4.479, 0.43, 10.848], [6.774, 4.021, 6.205], [9.333, 6.546, 7.969], [5.965, 0.222, 15.715], [2.059, 8.61, 8.473], [10.498, 5.972, 12.015], [5.366, 3.629, 8.287], [9.59, 6.723, 9.579], [2.837, 3.448, 8.847], [5.214, 7.61, 9.228], [8.251, 4.642, 6.006], [4.579, 4.444, 10.7], [5.473, 6.11, 12.471], [5.501, 3.476, 13.167], [6.03, 10.327, 8.41], [4.247, 4.987, 6.242], [5.864, 10.474, 10.027], [10.263, 1.562, 8.494], [2.565, 8.683, 9.996], [8.074, 7.434, 7.414], [4.642, 2.486, 5.988], [9.298, 1.867, 5.721], [9.106, 3.44, 5.284], [8.137, 1.573, 11.732], [2.879, 0.58, 5.895], [5.43, 1.369, 16.71], [2.12, 3.485, 12.849], [4.71, 0.629, 7.87], [7.489, 8.835, 5.3], [7.716, 9.665, 13.958], [4.408, 0.924, 6.28], [1.372, 7.91, 10.818], [8.648, 8.762, 12.994], [7.22, 0.104, 7.357], [4.78, 4.608, 12.316], [5.75, 8.758, 8.173], [9.016, 5.047, 7.395], [2.831, 7.26, 6.339], [1.615, 3.41, 11.298], [0.157, 1.078, 12.141], [1.318, 0.357, 6.276], [1.547, 7.996, 7.066], [1.52, 3.833, 9.718], [2.704, 2.13, 13.432], [1.297, 5.434, 9.724], [7.268, 7.373, 5.981], [4.265, 6.544, 6.662], [7.654, 5.062, 11.437], [5.257, 3.793, 6.674], [1.049, 0.831, 7.812], [6.865, 6.424, 11.587], [5.643, 7.14, 6.02], [7.098, 10.354, 5.745], [4.344, 1.961, 10.342], [4.028, 8.033, 10.257], [0.276, 7.023, 7.349], [9.357, 0.592, 11.308], [7.65, 7.491, 12.577], [0.237, 3.002, 9.156], [8.124, 0.929, 5.083], [0.407, 6.539, 10.582], [9.045, 4.879, 20.257], [0.352, 1.939, 23.486], [0.353, 7.194, 23.484], [5.605, 3.092, 23.908], [0.66, 7.797, 16.692], [2.781, 7.992, 16.883], [9.106, 8.343, 23.909], [9.103, 9.779, 22.381], [3.844, 0.226, 19.524], [0.478, 0.067, 17.796], [2.097, 8.341, 23.911], [7.352, 7.195, 23.49], [7.352, 0.69, 21.9], [3.852, 0.689, 21.898], [2.103, 4.528, 22.388], [5.603, 8.343, 23.917], [9.103, 5.901, 23.858], [3.882, 1.768, 16.312], [9.043, 2.691, 16.853], [0.818, 3.894, 13.762], [2.128, 0.738, 16.699], [1.892, 3.58, 18.574], [9.168, 3.498, 18.708], [0.261, 2.482, 19.456], [7.356, 3.416, 22.093], [3.852, 5.941, 21.903], [0.356, 5.932, 21.905], [0.312, 4.815, 18.204], [0.354, 3.406, 22.096], [3.852, 7.192, 23.489], [5.6, 0.652, 23.855], [2.101, 9.777, 22.379], [3.642, 4.543, 18.041], [0.352, 8.656, 22.086], [2.105, 5.899, 23.859], [5.604, 4.532, 22.383], [2.456, 9.635, 15.436], [3.933, 5.798, 19.65], [7.621, 4.751, 17.947], [5.602, 9.78, 22.385], [9.106, 4.53, 22.387], [7.657, 4.251, 15.952], [2.07, 9.925, 20.284], [4.952, 8.002, 16.773], [10.359, 2.836, 15.372], [3.25, 9.848, 17.865], [2.1, 3.088, 23.916], [9.52, 4.972, 15.469], [3.853, 3.415, 22.098], [3.241, 4.699, 12.993], [5.607, 6.967, 19.225], [7.31, 0.481, 19.68], [5.613, 9.899, 20.23], [9.101, 0.649, 23.853], [3.853, 8.663, 22.1], [0.352, 0.682, 21.901], [5.55, 4.644, 20.286], [8.218, 7.317, 19.04], [7.351, 5.942, 21.905], [7.678, 9.934, 18.011], [6.693, 8.206, 17.936], [9.103, 3.091, 23.913], [5.601, 5.901, 23.857], [9.18, 10.169, 20.224], [7.353, 1.946, 23.482], [0.45, 0.531, 19.744], [7.352, 8.663, 22.098], [2.101, 0.647, 23.851], [3.852, 1.942, 23.484], [7.211, 5.726, 19.759], [2.18, 4.766, 20.238], [0.49, 0.919, 15.17], [5.486, 1.105, 18.339], [0.266, 6.657, 19.473], [1.91, 0.052, 13.241], [0.587, 6.401, 14.66], [4.141, 4.28, 15.701], [6.168, 5.441, 15.375], [6.542, 1.36, 13.657], [7.644, 7.848, 16.245], [2.63, 7.134, 18.756], [9.059, 9.514, 11.618], [8.485, 2.931, 14.275], [6.174, 2.773, 16.169], [2.869, 6.424, 15.567], [5.941, 7.845, 14.755], [9.459, 9.47, 16.23], [1.514, 2.892, 16.616], [2.939, 10.205, 10.556], [9.256, 3.716, 12.147], [9.95, 8.385, 13.906], [7.874, 2.292, 19.52]]}, "structure_after_r2SCAN": {"cell_angstrom": [10.5, 10.5, 29.0], "elements": "O O O O O O Si O O O O Si O Si O O O O O O Si Si O O O Si O O Si Si O O Si O O O Si Si O O O Si O Si O Si O O O O O Si Si Si O O Si Si O Si O Si O Si O O O Si O O O Si O Hf Hf O O Hf O Hf Hf O O Hf O O Hf O O O O O Hf Hf Hf O O O O O O Hf O Hf O O O Hf O Hf O Hf Hf Hf O O Hf O O O O O O Hf O O O O O O O O Hf O O O Hf Hf O O Hf Hf O O O Pr Pr Pr Pr O Pr O O O O O O Pr Pr O O Pr O O", "tags": "01110010100100101010101110010100001011001011010001100111001001001101110112221122112222222111111122212222122211122111112121111222112112212122211111111111111111111111", "positions_angstrom": [[5.513, 0.102, 5.396], [9.592, 0.626, 9.585], [2.514, 1.804, 18.55], [6.46, 7.066, 10.081], [1.048, 9.253, 6.16], [4.401, 6.578, 8.284], [4.329, 3.36, 9.506], [0.268, 1.223, 5.355], [4.623, 0.205, 12.38], [9.171, 1.807, 7.341], [7.974, 6.078, 5.227], [4.458, 0.44, 10.817], [6.774, 4.021, 6.205], [9.333, 6.546, 7.969], [5.876, 0.3, 15.46], [2.059, 8.61, 8.473], [10.482, 5.976, 11.955], [5.366, 3.629, 8.287], [9.58, 6.758, 9.566], [2.837, 3.448, 8.847], [5.221, 7.608, 9.217], [8.251, 4.642, 6.006], [4.546, 4.507, 10.624], [5.46, 6.173, 12.362], [5.417, 3.532, 13.072], [6.03, 10.327, 8.41], [4.247, 4.987, 6.242], [5.847, 10.475, 10.02], [10.263, 1.562, 8.494], [2.574, 8.681, 9.985], [8.074, 7.434, 7.414], [4.642, 2.486, 5.988], [9.298, 1.867, 5.721], [9.106, 3.44, 5.284], [8.028, 1.582, 11.524], [2.879, 0.58, 5.895], [5.34, 1.467, 16.424], [2.081, 3.574, 12.762], [4.71, 0.629, 7.87], [7.489, 8.835, 5.3], [7.617, 9.704, 13.715], [4.408, 0.924, 6.28], [1.388, 7.904, 10.808], [8.603, 8.788, 12.828], [7.22, 0.104, 7.357], [4.738, 4.682, 12.229], [5.75, 8.758, 8.173], [9.016, 5.047, 7.395], [2.831, 7.26, 6.339], [1.572, 3.45, 11.226], [0.032, 1.162, 11.994], [1.318, 0.357, 6.276], [1.547, 7.996, 7.066], [1.503, 3.863, 9.659], [2.685, 2.232, 13.338], [1.28, 5.463, 9.645], [7.268, 7.373, 5.981], [4.265, 6.544, 6.662], [7.617, 5.004, 11.341], [5.257, 3.793, 6.674], [1.049, 0.831, 7.812], [6.888, 6.386, 11.496], [5.643, 7.14, 6.02], [7.098, 10.354, 5.745], [4.351, 1.984, 10.342], [4.044, 8.046, 10.255], [0.276, 7.023, 7.349], [9.257, 0.594, 11.183], [7.678, 7.454, 12.467], [0.212, 3.012, 9.136], [8.124, 0.929, 5.083], [0.409, 6.555, 10.542], [8.956, 5.032, 19.92], [0.244, 2.091, 23.142], [0.245, 7.346, 23.14], [5.498, 3.244, 23.563], [0.539, 7.887, 16.503], [2.704, 8.098, 16.584], [8.999, 8.495, 23.564], [8.996, 9.931, 22.036], [3.743, 0.36, 19.221], [0.383, 0.181, 17.506], [1.99, 8.493, 23.566], [7.244, 7.347, 23.145], [7.244, 0.842, 21.555], [3.744, 0.841, 21.553], [1.995, 4.68, 22.043], [5.495, 8.495, 23.572], [8.995, 6.053, 23.513], [3.799, 1.871, 16.034], [8.913, 2.773, 16.597], [0.76, 3.983, 13.623], [2.04, 0.856, 16.439], [1.792, 3.709, 18.264], [9.069, 3.627, 18.419], [0.173, 2.621, 19.14], [7.248, 3.568, 21.748], [3.745, 6.093, 21.558], [0.248, 6.084, 21.56], [0.212, 4.918, 17.818], [0.246, 3.558, 21.751], [3.744, 7.344, 23.144], [5.492, 0.804, 23.51], [1.994, 9.929, 22.035], [3.54, 4.673, 17.727], [0.245, 8.808, 21.742], [1.998, 6.051, 23.514], [5.496, 4.684, 22.039], [2.34, 9.715, 15.159], [3.84, 5.934, 19.324], [7.518, 4.868, 17.64], [5.494, 9.932, 22.041], [8.999, 4.682, 22.042], [7.521, 4.359, 15.674], [1.959, 10.068, 19.952], [4.836, 8.129, 16.452], [10.245, 2.899, 15.164], [3.156, 9.966, 17.568], [1.993, 3.24, 23.571], [9.365, 5.029, 15.174], [3.745, 3.567, 21.754], [3.193, 4.798, 12.884], [5.516, 7.096, 18.869], [7.212, 0.603, 19.342], [5.516, 10.017, 19.894], [8.994, 0.801, 23.508], [3.746, 8.815, 21.755], [0.244, 0.834, 21.557], [5.454, 4.79, 19.945], [8.156, 7.452, 18.69], [7.244, 6.094, 21.56], [7.615, 10.06, 17.671], [6.606, 8.343, 17.593], [8.995, 3.243, 23.568], [5.493, 6.053, 23.513], [9.079, 10.289, 19.888], [7.245, 2.098, 23.138], [0.339, 0.67, 19.435], [7.244, 8.815, 21.754], [1.994, 0.799, 23.507], [3.744, 2.094, 23.139], [7.115, 5.879, 19.425], [2.067, 4.914, 19.901], [0.379, 0.991, 14.921], [5.41, 1.239, 18.046], [0.158, 6.777, 19.08], [1.845, 0.158, 13.073], [0.473, 6.462, 14.482], [4.036, 4.325, 15.448], [6.034, 5.562, 15.124], [6.505, 1.434, 13.483], [7.572, 7.928, 15.942], [2.536, 7.275, 18.452], [9.001, 9.504, 11.436], [8.417, 2.942, 14.004], [6.092, 2.854, 15.87], [2.728, 6.502, 15.298], [5.872, 7.913, 14.451], [9.416, 9.545, 15.984], [1.443, 2.986, 16.321], [2.919, 10.222, 10.497], [9.293, 3.659, 11.975], [9.925, 8.481, 13.724], [7.797, 2.407, 19.226]]}, "notes_on_the_results": {"known_limit": "Where our DFT code holds a lanthanide's 4f shell in the core, it uses pslibrary's PAW files with an added f projector. That projector was set by agreement with VASP, so a repeat in VASP isn't wholly independent. "}, "run_times": ["melt and quench of 2 cells with the learned potential PET-MAD, 64 runs (164 atoms): 1,977 to 4,476 s each on 4 vCPUs (AMD EPYC, Intel Xeon).", "r²SCAN relaxation in our DFT code, 128 runs (164 atoms): 141 to 1,120 s each on 16 vCPUs (AMD EPYC, Intel Xeon).", "HSE06 single point in our DFT code, 4 runs (164 atoms): 504 to 854 s each on 16 vCPUs (AMD EPYC, Intel Xeon)."]}